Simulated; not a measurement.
{"formula": "Zn3(VO)2(PO4)4", "space_group": "Fmm2", "property": "relaxed structure and formation energy", "method": {"name": "r²SCAN", "program": "dft", "known_error": "On oxides and halides in our tests, it missed measured formation enthalpies by 0.07 eV per atom and volumes by 1% on average. Its competing phases and elements may have used any of our builds. Put on one zero, their energies agreed within 0.13 meV per atom in nine of ten, but about one magnetic run in fifty ended in another state."}, "notes": ["The hull is built from a list of measured and predicted phases of these elements, in the same method. Most of those were relaxed by a learned potential and then loosely by DFT, which in a few left the potential's cell as it was.", "In our tests the cohesive energies of 22 transition metals missed by 0.4 eV per atom on average, and a compound carries its elements' errors in proportion.", "A label such as Zn1 counts that element's sites, in the structure's order.", "The formation energy is relative to hcp Zn, bcc V, black P (measured enthalpies usually start from red P or else from white P, which lies higher) and O₂ molecules.", "The gap in r²SCAN is typically 20 to 30% too narrow, by our tests."], "values": {"formation_energy_eV_per_atom": -2.241, "energy_above_hull_meV_per_atom": 48, "cohesive_energy_eV_per_atom": 5.15, "band_gap_eV": 1.73, "gap_is_direct": false, "least_direct_gap_eV": 1.78, "density_g_per_cm3": 3.39, "volume_Å3_per_atom": 12.87, "magnetic_order": "none", "dimensions_of_bonding": 3, "is_polar": true, "nearest_neighbours_Å": {"P–O": 1.48, "V–O": 1.56, "Zn–O": 1.88}, "neighbours": {"Zn1": "4 O (2 at 1.89 and 2 at 1.91 Å) [ZnO₄ tetrahedron, angles 99 to 126°]", "Zn2": "5 O (1 at 1.88, 2 at 2.01 and 2 at 2.17 Å) [distorted ZnO₅ square pyramid]", "V": "5 O (1 at 1.56, 2 at 1.88 and 2 at 1.92 Å) [VO₅ square pyramid]", "P1 and P2": "4 O at 1.48 to 1.59 Å", "O1": "1 V at 1.56 Å", "O2, O3 and O5": "1 P at 1.48 to 1.50 Å and 1 Zn at 1.88 to 1.91 Å (P–O–Zn 144 to 168°)", "O4": "1 P at 1.55 Å and 2 Zn at 2.01 Å", "O6": "1 P at 1.59 Å, 1 V at 1.92 Å (P–O–V 127°) and 1 Zn at 2.17 Å", "O7": "1 P at 1.56 Å and 1 V at 1.88 Å (P–O–V 134°)"}, "shortest_distances_of_other_pairs_Å": {"Zn–Zn": 2.93, "Zn–V": 3.83}, "lowest_mixture_of_other_formulas": [{"formula": "VO(PO4)", "space_group": "P4/n", "share_of_atoms": 0.518, "formation_energy_eV_per_atom": -2.433, "structure_is_from": "the Materials Project"}, {"formula": "Zn3(PO4)2", "space_group": "C2/c", "share_of_atoms": 0.481, "formation_energy_eV_per_atom": -2.133, "structure_is_from": "the Materials Project"}], "energy_above_that_mixture_meV_per_atom": 48}, "structure": {"cell": {"a": 12.156, "b": 12.318, "c": 9.282}, "sites": [["Zn", "4a", 0, 0, 0], ["Zn", "8c", 0, 0.1189, 0.3936], ["V", "8b", 0.25, 0.25, 0.2121], ["P", "8c", 0, 0.1889, 0.7411], ["P", "8d", 0.1954, 0, 0.2383], ["O", "8b", 0.25, 0.25, 0.0437], ["O", "8c", 0, 0.1161, 0.8673], ["O", "8c", 0, 0.1416, 0.5935], ["O", "8d", 0.1109, 0, 0.3637], ["O", "8d", 0.1398, 0, 0.0939], ["O", "16e", 0.0985, 0.2274, 0.2623], ["O", "16e", 0.2318, 0.1027, 0.7586]], "relaxed_in": "r²SCAN", "before_relaxation": {"source": "a calculated one from the Materials Project", "space_group": "Cm", "cell": {"a": 9.407, "b": 12.553, "c": 7.804, "beta": 126.98}, "sites": [["Zn", "2a", 0, 0, 0], ["Zn", "4b", 0.1175, 0.3811, 0.2136], ["V", "4b", 0.0301, 0.2508, 0.7136], ["P", "2a", 0.5681, 0, 0.8175], ["P", "2a", 0.9643, 0, 0.5957], ["P", "4b", 0.2676, 0.1889, 0.2135], ["O", "2a", 0.0709, 0, 0.5149], ["O", "2a", 0.5422, 0, 0.9967], ["O", "2a", 0.7554, 0, 0.4263], ["O", "2a", 0.7596, 0, 0.9012], ["O", "4b", 0.1392, 0.2695, 0.017], ["O", "4b", 0.1488, 0.1081, 0.2107], ["O", "4b", 0.2007, 0.2493, 0.7149], ["O", "4b", 0.3328, 0.2684, 0.4091], ["O", "4b", 0.4188, 0.1518, 0.2134], ["O", "4b", 0.4714, 0.1032, 0.6821], ["O", "4b", 0.4985, 0.4002, 0.7478]]}}, "notes_on_the_results": {"notes": ["DFT reaches this structure both by itself and after a learned potential has taken the relaxation's first steps. No distortion of lower symmetry was looked for, except any that an order of spins or orbitals brings, so the crystal may be unstable against one.", "The crystal's relaxation began in space group Cm with 27 atoms in the primitive cell, and ended within 0.03 Å of the higher symmetry of space group Fmm2.", "Through its 4 O, Zn1 shares corners with 4 P. Through its 5 O, Zn2 shares edges with 1 Zn and 1 P, and corners with 2 V and 3 P. Through its 5 O, V shares corners with 2 Zn and 4 P. Through its 4 O, P1 shares an edge with 1 Zn, and corners with 2 Zn and 2 V. Through its 4 O, P2 shares corners with 3 Zn and 2 V.", "No other structure of this formula was found to lie lower.", "No moments survive from a start with parallel spins.", "The band gap is indirect, from Γ to the zone-boundary point k = (0, 0, 1). The least direct gap lies at Γ. Here k is in the reciprocal axes of the conventional cell."]}, "run_times": {"relaxation_and_ground_state": ["The learned potential PET-OMat, first guess at the structure, which DFT may not use (27 atoms): 17 s on 4 vCPUs (AMD EPYC).", "r²SCAN single point, 2 runs (27 atoms, 3×3×3 k-mesh, spin-polarised): 11 to 12 s each on 16 vCPUs (AMD EPYC).", "r²SCAN relaxation, 3 runs (27 atoms): from 20 s (3×3×3 k-mesh, 10 steps) to 25 s (3×3×3 k-mesh, 13 steps) on 16 vCPUs (AMD EPYC), summing to 65 s.", "r²SCAN single point with band energies, 2 runs (27 atoms, 3×3×3 k-mesh): 11 s (bands at 21 k-points) and 19 s (bands at 82 k-points) on 16 vCPUs (AMD EPYC).", "Together these used 33 vCPU-minutes."]}}